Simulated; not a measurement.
{"formula": "SmCd", "space_group": "Pm-3m", "property": "Bader charges", "method": {"name": "r²SCAN, with Bader's analysis of the density", "program": "our DFT code", "known_error": "In our tests on ten compounds of lanthanides with 4f in the core, our DFT code's charge on the lanthanide was 0.03 to 0.08 e higher than VASP's, and no other element's differed by more."}, "notes": ["A Bader charge is not an oxidation state: in a salt it's usually smaller, and in an alloy it also counts how the atoms share the space.", "Our own script averages the atoms' charges, and gives any maximum of the density on a bond between two like atoms of a non-metal or metalloid to those atoms.", "Electrons between the atoms, as in an electride, count as an atom's unless the density has a maximum there.", "The remaining notes are on the crystal's structure and ground state.", "Sm is calculated as trivalent, with its 4f electrons held in the core, so their moment and levels are left out. Its PAW file is pslibrary's, regenerated with an added f projector that was set by agreement with VASP."], "caution": "The crystal's structure or ground state is in some doubt; see the notes after the results.", "values": {"mean_charges_e": {"Sm": 1.22, "Cd": -1.22}, "mean_basin_volumes_Å3": {"Sm": 22.8, "Cd": 31.7}}, "structure": {"cell": {"a": 3.792}, "sites": [["Sm", "1a", 0, 0, 0], ["Cd", "1b", 0.5, 0.5, 0.5]], "relaxed_in": "r²SCAN", "starting_structure": "a measured one from the Crystallography Open Database"}, "ground_state": {"method": "r²SCAN", "program": "our DFT code", "energy_above_hull_meV_per_atom": 0, "magnetic_order_without_4f_moments": "ferromagnetic"}, "notes_on_the_results": {"notes": ["The remaining notes are on the crystal's structure and ground state.", "An estimate puts this formula's other structure higher. It rests on a stored DFT result in VASP's r²SCAN, shifted by a fit to the scale of our DFT code's r²SCAN. Only the shift depends on a structure that a learned potential relaxed.", "DFT often gives a metal weak moments, outside its 4f shells, that the real one lacks, so this one's may not be real."]}, "run_times": {"this_property": ["Our DFT code, r²SCAN single point with Bader charges (2 atoms, 4,000 k-points, spin-polarised): 25 s on 4 vCPUs (Intel Xeon)."]}}